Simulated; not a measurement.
{"formula": "NiRh4Zn5", "space_group": "P4/mmm", "property": "electric field gradients and quadrupole couplings", "method": {"name": "r²SCAN", "program": "our DFT code", "known_error": "In our tests on 74 crystals, 83 quadrupole couplings of various elements lay typically 10% from the measured ones, and within 25% four times in five, though small ones can be far off."}, "notes": ["The gradients are for atoms at rest. Vzz is the tensor's principal value of largest size. A coupling is the size of eQVzz/h, for the isotope's tabulated quadrupole moment Q (Stone, IAEA, INDC(NDS)-0833, 2021). A site's number counts its element's sites in the structure's order.", "The gradient at Ni is less sure than the known error says. In our repeats of gradients over 0.3 × 10²¹ V/m² that passed our other checks, our DFT code's and VASP's sizes differed by over a quarter at 17 of 48 sites of Ni and 12 of 44 of Ir, against 4% of all others."], "caution": "Some of these results are doubtful; see the notes after them.", "values": {"sites": {"Ni": {"Vzz_1e21_V_per_m2": -2.2, "asymmetry": 0.0, "isotope": "61Ni", "quadrupole_coupling_size_MHz": 8.62, "highest_NQR_line_MHz": 4.31}, "Rh1": {"Vzz_1e21_V_per_m2": 0.53, "asymmetry": 0.0}, "Rh2": {"Vzz_1e21_V_per_m2": null}, "Zn1": {"Vzz_1e21_V_per_m2": 0.0}, "Zn2": {"Vzz_1e21_V_per_m2": 0.3, "asymmetry": 0.0, "Vzz_axis": "along c (towards a neighbouring Zn)", "isotope": "67Zn", "quadrupole_coupling_size_MHz": 0.886, "highest_NQR_line_MHz": 0.266}, "Zn3": {"Vzz_1e21_V_per_m2": -0.12, "asymmetry": 0.0, "Vzz_axis": "along c", "isotope": "67Zn", "quadrupole_coupling_size_MHz": 0.363, "highest_NQR_line_MHz": 0.109}}}, "structure": {"cell": {"a": 2.969, "c": 14.71}, "sites": [["Ni", "1a", 0, 0, 0], ["Rh", "2g", 0, 0, 0.1925], ["Rh", "2g", 0, 0, 0.398], ["Zn", "1d", 0.5, 0.5, 0.5], ["Zn", "2h", 0.5, 0.5, 0.0924], ["Zn", "2h", 0.5, 0.5, 0.2955]], "relaxed_in": "r²SCAN", "starting_structure": "a calculated one from the Alexandria database"}, "ground_state": {"method": "r²SCAN", "program": "our DFT code", "energy_above_hull_meV_per_atom": 4, "magnetic_order": "none"}, "notes_on_the_results": {"notes": ["In 10²¹ V/m², Vzz comes out as +0.58 (asymmetry 0.00) at Rh2. That isn't given as a value, since it changes much with the k-points.", "At Zn3, a coarser mesh of k-points changes the gradient by 12%.", "At Zn1, Vzz is under 0.005 in size, and is counted as zero.", "At Ni and Rh1, a coarser mesh of k-points may change the gradient by up to a quarter, or by 0.04 × 10²¹ V/m² where it is small."]}, "run_times": {"this_property": ["Our DFT code, r²SCAN single point with electric field gradients (10 atoms, 3,136 k-points): 27 s on 16 vCPUs (AMD EPYC).", "Our DFT code, r²SCAN single point with electric field gradients (10 atoms, 1,350 k-points): 45 s on 4 vCPUs (AMD EPYC).", "Together these used 10 vCPU-minutes."]}}